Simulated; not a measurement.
{"material": "Fm-3m NdS(100) on P-3m1 HfTe₂(0001)", "family": "joints between two conductors", "design": {"substrate": "HfTe2", "film": "NdS", "fit": 1}, "method": "One abrupt interface between two stoichiometric slabs in vacuum, at 0 K, with the film strained to the substrate. Indices are on the axes of each space group's standard setting. Each crystal was relaxed beforehand in r²SCAN+rVV10 in VASP. The learned potential PET-MAD ranked its faces and endings, and with D3 chose the arrangement, and but for magnetic metals and some other magnets set the film's thinning and inner displacements and each slab's far face, which DFT holds as they are. r²SCAN+rVV10 in our DFT code (PAW, 480 eV, dipole correction) relaxed up to 6 Å on each side of the interface, and the same atoms of each slab alone, for up to three pairs of endings. The values are those of the pair with the highest work of separation less the cost of its two cuts, which is the potential's less what the bare slabs gain in DFT.", "check_against_measurements": {"summary": "The works were compared with published values for 30 pairs. The 6 pairs of solid elements, whose values rest on estimated surface energies, were 0.27 J/m² off (root mean square), but the 24 of a metal on a carbide, nitride or boride, mostly measured as liquid drops and then raised by 28% (the median by which the solid metals' calculated surface energies exceed their liquids' measured surface tensions), were 1.3 J/m² too high on average, and their differences hardly beat predicting none (1.15 against 1.26 J/m²). The work functions of 41 faces, nearly all of elements, were 0.31 eV off, and 0.11 eV too low on average. Works between other compounds, and the distance, are unchecked. About a fifth of the library was added after this comparison: most of its magnets, ordered alloys and semimetals, every crystal of over 24 atoms, and those with Pr, Nd or a noble gas.", "properties": {"work of separation": {"bar": "missed, with an error in a change of 1.18 J/m², against a bar of 0.45 and 1.44 for predicting no change", "least_change_taken_as_resolved": "1.45 J/m²"}, "contact potential": {"bar": "missed, with an error in a change of 0.41 eV, against a bar of 0.30 and 0.82 for predicting no change", "least_change_taken_as_resolved": "0.45 eV"}}}, "warnings": ["The 4f electrons of Nd are held in the core, as for a trivalent atom, by pslibrary's PAW files with an added f projector that was set by agreement with VASP.", "Nothing tests how far the two crystals would react in time, or whether this interface could be grown. Other faces, endings or oxygen contents can give very different values."], "caution": "Some of these results are doubtful; see the notes after them.", "substrate": {"formula": "HfTe2", "space_group": "P-3m1", "lattice_lengths_A": [3.964, 3.964, 6.768], "face": "(0001)", "cells_in_the_ending": 1, "outer_planes_before_relaxing": "Te, Hf at 1.7 Å", "on_the_relaxed_bare_face": "each element's outermost atom lies at a depth of 0.0 Å for Te and 1.8 Å for Hf", "bare_work_function_eV": 4.85}, "film": {"formula": "NdS", "space_group": "Fm-3m", "lattice_lengths_A": [5.735, 5.735, 5.735], "face": "(100)", "cells_in_the_ending": 1, "outer_planes_before_relaxing": "NdS, NdS at 2.9 Å", "on_the_relaxed_bare_face": "each element's outermost atom lies at a depth of 0.0 Å for S and 0.3 Å for Nd", "note": "The lattice lengths are the unstrained crystal's, and the bare levels the strained film's.", "bare_work_function_eV": 2.42}, "fit": "5 cells of NdS(100) on 6 of HfTe₂(0001), with [011] along [11-20], in 81.7 Å² and 86 atoms; the film is strained by +1.6% and −2.3% in the plane and +0.2% along its normal", "values": {"work_of_separation_J_per_m2": 0.82, "shortest_distance_across_A": 3.24, "contact_potential_eV": -2.43}, "standard_errors": {}, "definitions": {"work_of_separation_J_per_m2": "The energy to part the interface into two relaxed slabs, with the film still strained.", "shortest_distance_across_A": "The shortest distance between an atom of the substrate and one of the film.", "contact_potential_eV": "The film's work function less the substrate's, on the bare faces that join."}, "search": ["the learned potential PET-MAD, with D3's dispersion, relaxed 32 placings, and has a work of separation of 1.02 J/m² for this one", "HfTe₂ ends, before relaxing and in one cell of its face, in Te, Hf at 1.7 Å", "NdS ends, before relaxing and in one cell of its face, in NdS, NdS at 2.9 Å", "the potential has no spin, and was given La in place of Nd"], "other_endings": [], "bonding": "shortest distance across 3.24 Å (Nd–Te, the film's atom first); contacts within 1.17 times their covalent radii and 0.7 Å of both atoms' shortest: Nd–Te 12.2 per nm² at 3.24–3.67 Å", "structure": {"cell_A": [[3.964, 0.0, 0.0], [0.0, 20.598, 0.0], [0.0, 0.0, 40.32]], "symbols": "Te Hf Te Te Hf Te Te Hf Te Te Hf Te Te Hf Te Te Hf Te Te Hf Te Te Hf Te Te Hf Te Te Hf Te Te Hf Te Te Hf Te Nd S Nd S Nd S Nd S Nd S Nd S Nd S Nd S Nd S Nd S Nd S Nd S Nd S Nd S Nd S Nd S Nd S Nd S Nd S Nd S Nd S Nd S Nd S Nd S Nd S", "substrate_atoms": 36, "positions_from_the_learned_potential_A": [[1.98, 1.14, 7.43], [3.96, 20.59, 9.19], [3.96, 2.29, 10.93], [1.98, 1.12, 14.09], [0.0, 0.08, 15.88], [0.0, 2.36, 17.66], [3.96, 4.57, 7.43], [1.98, 3.42, 9.19], [1.98, 5.72, 10.93], [0.0, 4.56, 14.11], [1.98, 3.37, 15.8], [1.98, 5.58, 17.71], [1.98, 8.01, 7.43], [3.96, 6.86, 9.19], [3.96, 9.15, 10.93], [1.98, 7.97, 14.25], [3.96, 6.74, 15.94], [3.96, 9.06, 17.73], [3.96, 11.44, 7.43], [1.98, 10.29, 9.19], [1.98, 12.59, 10.93], [3.96, 11.48, 14.34], [1.98, 10.22, 15.97], [1.98, 12.56, 17.77], [1.98, 14.87, 7.43], [3.96, 13.72, 9.19], [3.96, 16.02, 10.93], [1.98, 14.94, 14.3], [3.96, 13.84, 16.03], [3.96, 16.11, 17.78], [3.96, 18.31, 7.43], [1.98, 17.16, 9.19], [1.98, 19.45, 10.93], [3.96, 18.34, 14.23], [1.98, 17.31, 16.0], [1.98, 19.62, 17.73], [3.96, 16.85, 32.63], [1.98, 14.79, 32.89], [1.98, 14.79, 29.81], [3.96, 16.85, 29.79], [3.96, 16.85, 26.85], [1.98, 14.79, 26.85], [1.98, 14.78, 23.94], [3.96, 12.73, 23.76], [3.96, 16.85, 20.98], [1.98, 14.77, 21.02], [3.96, 12.73, 32.63], [1.98, 10.67, 32.89], [1.98, 10.67, 29.81], [3.96, 12.73, 29.79], [3.96, 12.73, 26.85], [1.98, 10.67, 26.85], [1.98, 10.68, 23.94], [3.96, 8.61, 23.89], [3.96, 12.76, 20.49], [1.98, 10.71, 21.02], [3.96, 8.61, 32.63], [1.98, 6.55, 32.89], [1.98, 6.55, 29.81], [3.96, 8.61, 29.79], [3.96, 8.61, 26.85], [1.98, 6.55, 26.85], [1.98, 6.53, 23.94], [3.96, 4.47, 23.73], [3.96, 8.62, 20.98], [1.98, 6.55, 21.04], [3.96, 4.49, 32.63], [1.98, 2.44, 32.89], [1.98, 2.43, 29.81], [3.96, 4.49, 29.79], [3.96, 4.49, 26.85], [1.98, 2.43, 26.85], [1.98, 2.43, 23.86], [3.96, 0.38, 23.76], [0.0, 4.5, 20.4], [1.98, 2.41, 20.93], [3.96, 0.38, 32.63], [1.98, 18.91, 32.89], [1.98, 18.91, 29.81], [3.96, 0.37, 29.79], [3.96, 0.37, 26.85], [1.98, 18.91, 26.85], [1.98, 18.92, 23.94], [3.96, 16.85, 23.89], [3.96, 0.33, 20.31], [1.98, 18.93, 21.07]], "relaxed_positions_A": [[1.98, 1.14, 7.43], [3.96, 20.59, 9.19], [3.96, 2.29, 10.93], [1.98, 1.14, 14.05], [-0.0, 0.13, 15.84], [-0.0, 2.37, 17.68], [3.96, 4.57, 7.43], [1.98, 3.42, 9.19], [1.98, 5.72, 10.93], [-0.0, 4.57, 14.13], [1.98, 3.36, 15.81], [1.98, 5.57, 17.71], [1.98, 8.01, 7.43], [3.96, 6.86, 9.19], [3.96, 9.15, 10.93], [1.98, 8.0, 14.3], [3.96, 6.73, 15.97], [3.96, 9.08, 17.78], [3.96, 11.44, 7.43], [1.98, 10.29, 9.19], [1.98, 12.59, 10.93], [3.96, 11.51, 14.4], [1.98, 10.26, 16.04], [1.98, 12.62, 17.84], [1.98, 14.87, 7.43], [3.96, 13.72, 9.19], [3.96, 16.02, 10.93], [1.98, 14.95, 14.36], [3.96, 13.89, 16.09], [3.96, 16.22, 17.78], [3.96, 18.31, 7.43], [1.98, 17.16, 9.19], [1.98, 19.45, 10.93], [3.96, 18.35, 14.19], [1.98, 17.4, 15.98], [1.98, 19.69, 17.69], [3.96, 16.83, 32.38], [1.98, 14.77, 32.64], [1.98, 14.77, 29.56], [3.96, 16.83, 29.54], [3.96, 16.82, 26.6], [1.98, 14.76, 26.6], [1.98, 14.8, 23.76], [3.96, 12.7, 23.65], [3.96, 16.81, 20.98], [1.98, 14.76, 20.9], [3.96, 12.71, 32.38], [1.98, 10.65, 32.64], [1.98, 10.65, 29.56], [3.96, 12.71, 29.54], [3.96, 12.7, 26.6], [1.98, 10.64, 26.6], [1.98, 10.61, 23.76], [3.96, 8.58, 23.78], [3.96, 12.72, 20.71], [1.98, 10.65, 20.92], [3.96, 8.59, 32.38], [1.98, 6.53, 32.64], [1.98, 6.53, 29.56], [3.96, 8.59, 29.54], [3.96, 8.58, 26.6], [1.98, 6.52, 26.6], [1.98, 6.53, 23.77], [3.96, 4.45, 23.59], [3.96, 8.6, 20.98], [1.98, 6.55, 20.94], [3.96, 4.47, 32.38], [1.98, 2.41, 32.64], [1.98, 2.41, 29.56], [3.96, 4.47, 29.54], [3.96, 4.46, 26.6], [1.98, 2.41, 26.6], [1.98, 2.4, 23.74], [3.96, 0.35, 23.59], [-0.0, 4.48, 20.59], [1.98, 2.37, 20.86], [3.96, 0.35, 32.38], [1.98, 18.89, 32.64], [1.98, 18.89, 29.56], [3.96, 0.35, 29.54], [3.96, 0.35, 26.6], [1.98, 18.88, 26.6], [1.98, 18.87, 23.77], [3.96, 16.83, 23.78], [3.96, 0.31, 20.35], [1.98, 18.88, 20.96]], "largest_force_eV_per_A": 0.076}, "notes_on_the_results": {"warnings": ["HfTe₂ has few states at its Fermi level, which its faces, strain or doping can therefore move, and it's calculated without spin–orbit coupling."]}, "run_times": ["structure search with the learned potential PET-MAD and D3 (86 atoms): 64 s on 16 vCPUs (AMD EPYC).", "r²SCAN+rVV10 relaxation of a slab in our DFT code, 3 runs (36 to 86 atoms): 31 to 504 s each on 16 vCPUs (Intel Xeon).", "r²SCAN+rVV10 single point of a slab in our DFT code (86 atoms): 316 s on 60 vCPUs (AMD EPYC).", "r²SCAN+rVV10 single point of a slab in our DFT code, 2 runs (36 to 50 atoms): 233 to 260 s each on 16 vCPUs (Intel Xeon)."]}